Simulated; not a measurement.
{"material": "amorphous Ge₃₅Se₄₈Te₁₇", "nominal_atomic_percent": {"Ge": 35.0, "Se": 48.0, "Te": 17.0}, "how_its_cells_were_made": "A learned potential (a NEP) cooled 6 melts of about 100 atoms (starting temperature 1200 K) at 0.7 K/ps, under 0.3 GPa, and another, PET-MAD, annealed them. VASP, in r²SCAN+rVV10 without spin, then relaxed each glass's atoms and volume at 0 K. The melts were cooled under a load, which was chosen to bring six trial glasses near their measured densities. So fast a quench leaves more disorder than a real glass has, and the composition may really crystallise or unmix.", "cell": "Number 1 of 6. One cell's values scatter about the glass's.", "atoms_in_the_cell": {"Ge": 35, "Se": 48, "Te": 17}, "structure": {"method": "A learned potential's quench, last relaxed in r²SCAN+rVV10 by our DFT code.", "cubic_cell_side_angstrom": 14.524, "positions_angstrom": {"Ge": [[14.39, 2.5, 0.08], [0.87, 6.93, 9.28], [14.43, 13.73, 7.02], [10.15, 12.97, 10.71], [8.0, 6.05, 2.78], [2.7, 2.74, 8.04], [2.21, 9.94, 14.15], [7.38, 10.42, 10.05], [5.44, 4.89, 6.73], [11.69, 10.48, 8.53], [9.84, 4.64, 8.43], [4.28, 0.73, 10.55], [5.01, 1.36, 13.44], [0.66, 8.68, 2.65], [5.53, 13.53, 9.2], [13.22, 7.55, 6.12], [12.58, 10.98, 4.82], [9.62, 3.66, 11.98], [12.37, 13.84, 13.39], [2.41, 13.95, 6.72], [2.42, 6.99, 11.84], [8.95, 6.9, 13.52], [8.9, 0.94, 13.24], [14.31, 5.04, 2.55], [5.34, 7.48, 5.0], [0.28, 12.0, 1.53], [9.66, 1.77, 4.14], [5.53, 8.48, 12.61], [11.4, 6.85, 10.52], [12.68, 1.78, 5.8], [8.47, 12.46, 7.19], [7.44, 2.7, 4.29], [7.63, 13.65, 3.47], [4.9, 11.38, 5.55], [11.1, 4.96, 4.64]], "Se": [[9.51, 0.15, 2.4], [7.1, 3.23, 6.59], [6.07, 8.46, 10.32], [2.69, 9.74, 1.96], [14.49, 1.2, 2.08], [6.04, 0.78, 4.04], [6.92, 0.44, 14.47], [4.43, 6.41, 12.96], [7.43, 8.68, 14.03], [13.65, 14.12, 4.86], [10.27, 1.16, 6.29], [0.19, 9.4, 4.88], [8.87, 12.14, 4.88], [10.66, 12.8, 8.1], [1.25, 5.15, 10.83], [6.52, 12.39, 11.04], [11.25, 3.19, 3.1], [9.59, 7.08, 9.07], [1.08, 11.97, 13.76], [5.37, 2.64, 11.48], [11.19, 7.48, 12.84], [6.47, 7.0, 7.05], [3.66, 14.13, 12.56], [6.54, 7.95, 2.99], [4.26, 4.41, 8.73], [13.41, 1.38, 12.74], [9.98, 13.41, 13.65], [7.15, 14.37, 7.67], [1.6, 6.51, 2.4], [13.19, 4.54, 0.5], [3.76, 9.17, 5.31], [4.21, 5.36, 4.77], [2.11, 1.27, 9.79], [7.35, 10.43, 7.67], [3.74, 1.39, 6.36], [9.75, 6.32, 1.17], [9.07, 6.08, 4.89], [12.79, 13.35, 1.12], [6.84, 4.01, 2.4], [11.86, 4.86, 6.88], [13.25, 8.11, 9.6], [2.61, 8.41, 9.94], [1.95, 3.47, 13.85], [12.67, 6.51, 3.67], [4.26, 10.44, 13.05], [13.42, 9.62, 1.19], [7.9, 5.32, 12.11], [9.98, 2.84, 14.18]], "Te": [[9.04, 1.47, 10.68], [1.44, 6.35, 6.83], [6.02, 11.9, 2.28], [2.52, 12.43, 4.5], [9.73, 10.29, 11.01], [0.4, 3.77, 7.42], [13.38, 1.11, 8.41], [11.79, 4.26, 10.52], [12.81, 12.53, 11.22], [11.38, 9.76, 2.71], [0.65, 8.02, 13.37], [14.39, 11.32, 7.9], [3.76, 2.59, 0.84], [3.66, 12.0, 8.11], [10.89, 9.33, 6.19], [1.1, 3.04, 3.48], [3.77, 13.41, 2.17]]}}, "density": {"method": "The volume that VASP's r²SCAN+rVV10 gave after the learned potential's quench.", "known_error": "It was about 4% under the measured density in 32 chalcogenide glasses and films.", "g_per_cm3": 4.61}, "thermal_conductivity": {"method": "Calculated by the harmonic theory of Allen and Feldman, in r²SCAN+rVV10 without spin, by our plane-wave PAW DFT code. That relaxed the cell's atoms again at its volume, to 0.003 eV/Å, and found its force constants by perturbation theory, at 300 eV and Γ. They were interpolated to 4×4×4 wavevectors, with the long-ranged forces of the Born charges. A mode's diffusivity sums its couplings to the others by the heat flux, and we gave that sum's delta function a Gaussian's standard deviation of 0.38 meV, which is four spacings of the lower half of the modes. The modes have Bose–Einstein statistics, and the structure is frozen at every temperature. Anharmonicity, the long free paths of sound waves, any electrons' heat and a film's interfaces are left out.", "known_error": "It usually reads low, and it failed its check on changes. For about 35 chalcogenide glasses and films at room temperature, it gave a median of about 0.75 of the measured value, and 0.6 to 1.15 for eight in ten. Most bulk selenides read about 0.7, as did Ge₂Sb₂Te₅, the best-measured film, while one laboratory's films and two Te-rich glasses mostly read high. It followed the changes among bulk Ge–Ga–Se glasses, but among like tellurides it did worse than assuming none. Other temperatures are unchecked, and many such glasses soften or crystallise below 600 K.", "at_300_k_w_per_m_k": 0.156, "along_x_y_and_z_at_300_k_w_per_m_k": [0.17, 0.159, 0.138], "by_temperature_w_per_m_k": {"100 K": 0.141, "150 K": 0.149, "200 K": 0.153, "250 K": 0.155, "300 K": 0.156, "400 K": 0.157, "500 K": 0.157, "600 K": 0.158}}, "dielectric_response": {"method": "Perturbation theory in r²SCAN+rVV10 by our DFT code, on one shifted k-point, with the ions' part from the harmonic modes at Γ. One soft mode can dominate that part in a cell.", "known_error": "These weren't checked against measurements, and defect levels in a quenched cell's gap can inflate them. In 99 chalcogenide cells the electronic constant was a median 6% above that of a method in VASP, and the static one 9%. In this cell, the program warned that the k-points may be too few for this response.", "electronic_dielectric_constant": 8.96, "static_dielectric_constant": 14.5, "mean_born_charges_e": {"Ge": 2.37, "Se": -1.46, "Te": -0.77}}, "run_times": ["r²SCAN+rVV10 relaxation, perturbation theory with a field and Allen–Feldman sums in our DFT code (100 atoms): 972 s on 16 vCPUs (AMD EPYC)."]}